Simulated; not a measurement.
{"formula": "LiBa3SbO6", "space_group": "R-3c", "property": "phonon spectrum", "method": {"name": "harmonic phonons by finite displacements in r²SCAN", "program": "The DFT code for the forces and phonopy 4.13 for the interpolation, with our own scripts for the force constants and sums", "known_error": "In our tests of r²SCAN on insulators without moments, the highest optical frequency at Γ, without any longitudinal shift, was typically 1.3% from the measured one (91 crystals) and the entropy at 298 K 1.2% (62), with nine in ten within about 6 and 4%, but one soft polar mode was 30% too low."}, "notes": ["The force constants are from frozen waves at 4 distinct wavevectors, on a superlattice that is at least 14 Å across.", "The LO–TO splitting is from Born charges and ε∞ found by perturbation theory with r²SCAN.", "The optical frequencies at Γ are without the shift of the longitudinal modes.", "The sums over the modes are given whether or not the crystal survives to each temperature, and leave out anharmonicity and thermal expansion.", "An instability between the calculated wavevectors could be missed, as could a weak one to a uniform strain.", "The Debye temperature is that of a Debye spectrum with the same mean frequency, and can lie far from the usual one, which rests on the sound waves.", "The dispersion's lines are in the reciprocal axes of the conventional cell, and run from Γ up to the wave that doubles the primitive cell. A point with * is interpolated, which is least sure for the lowest branches, and can make a real mode imaginary. At ζ = 0 the longitudinal modes have their shift for that direction.", "Wavevectors q are in the reciprocal axes of the conventional cell.", "The values leave out spin–orbit coupling.", "The remaining notes are on the crystal's structure and ground state.", "The gap in r²SCAN is typically 20 to 30% too narrow, by our tests."], "values": {"has_imaginary_modes": false, "highest_frequency_cm-1": 641, "optical_frequencies_at_gamma_cm-1": [73, 73, 83, 83, 83, 85, 88, 102, 102, 110, 113, 113, 116, 124, 124, 136, 136, 137, 140, 140, 150, 150, 154, 164, 165, 165, 170, 170, 176, 177, 231, 235, 235, 235, 257, 257, 262, 308, 308, 355, 355, 368, 368, 377, 382, 382, 385, 385, 398, 409, 412, 483, 483, 523, 523, 533, 533, 540, 555, 555, 565, 631, 633], "highest_longitudinal_frequency_at_gamma_cm-1": 634, "frequencies_at_zone_boundary_cm-1": {"q = (0, 1/2, 1)": [41, 55, 73, 78, 78, 79, 86, 86, 87, 88, 92, 96, 99, 99, 112, 118, 118, 119, 138, 141, 141, 141, 142, 149, 157, 158, 159, 160, 166, 170, 174, 175, 182, 230, 244, 245, 248, 255, 263, 265, 308, 324, 332, 348, 360, 367, 370, 378, 387, 400, 414, 418, 421, 434, 469, 476, 526, 528, 537, 540, 545, 553, 582, 610, 638, 638], "q = (1/2, 0, 1/2)": [59, 59, 65, 65, 81, 81, 84, 84, 88, 88, 102, 102, 105, 105, 110, 110, 117, 117, 131, 131, 139, 139, 140, 140, 159, 159, 166, 166, 169, 169, 191, 191, 199, 199, 234, 234, 250, 250, 292, 292, 298, 298, 355, 355, 363, 363, 380, 380, 391, 391, 404, 404, 423, 423, 496, 496, 500, 500, 544, 544, 553, 553, 596, 596, 636, 636], "q = (0, 0, 3/2)": [65, 65, 65, 65, 76, 76, 92, 92, 92, 92, 104, 104, 104, 104, 118, 118, 129, 129, 129, 129, 132, 132, 147, 147, 156, 156, 156, 156, 160, 160, 197, 197, 197, 197, 210, 210, 261, 261, 297, 297, 297, 297, 343, 343, 343, 343, 391, 391, 401, 401, 401, 401, 432, 432, 491, 491, 491, 491, 557, 557, 572, 572, 572, 572, 640, 640]}, "dispersion_cm-1": {"(ζ, 0, 0)": {"ζ = 0": [0, 0, 0, 73, 73, 83, 83, 83, 85, 88, 102, 110, 113, 113, 113, 116, 124, 124, 136, 136, 137, 140, 146, 150, 150, 154, 164, 165, 165, 170, 176, 177, 217, 231, 235, 235, 235, 257, 257, 262, 308, 327, 355, 368, 368, 371, 377, 382, 385, 385, 398, 409, 412, 443, 483, 483, 523, 524, 533, 533, 540, 555, 565, 631, 633, 634], "ζ = 3/4*": [46, 58, 68, 68, 74, 77, 84, 84, 91, 93, 99, 101, 104, 109, 115, 118, 118, 119, 125, 135, 138, 140, 141, 144, 150, 159, 159, 162, 164, 169, 173, 182, 185, 235, 241, 246, 250, 259, 262, 265, 311, 320, 338, 343, 358, 359, 378, 383, 384, 401, 407, 417, 425, 431, 471, 473, 523, 525, 537, 543, 546, 566, 583, 602, 638, 639], "ζ = 3/2": [41, 55, 73, 78, 78, 79, 86, 86, 87, 88, 92, 96, 99, 99, 112, 118, 118, 119, 138, 141, 141, 141, 142, 149, 157, 158, 159, 160, 166, 170, 174, 175, 182, 230, 244, 245, 248, 255, 263, 265, 308, 324, 332, 348, 360, 367, 370, 378, 387, 400, 414, 418, 421, 434, 469, 476, 526, 528, 537, 540, 545, 553, 582, 610, 638, 638]}, "(ζ, ζ, 0)": {"ζ = 0": [0, 0, 0, 73, 73, 83, 83, 83, 85, 88, 102, 110, 113, 113, 113, 116, 124, 124, 136, 136, 137, 140, 146, 150, 150, 154, 164, 165, 165, 170, 176, 177, 217, 231, 235, 235, 235, 257, 257, 262, 308, 327, 355, 368, 368, 371, 377, 382, 385, 385, 398, 409, 412, 443, 483, 483, 523, 524, 533, 533, 540, 555, 565, 631, 633, 634], "ζ = 1/3*": [34, 58, 64, 75, 81, 82, 84, 86, 90, 92, 98, 98, 101, 102, 111, 114, 120, 121, 128, 135, 140, 141, 143, 149, 152, 158, 158, 165, 165, 166, 175, 180, 195, 230, 242, 244, 249, 253, 258, 264, 308, 325, 341, 353, 360, 367, 371, 379, 386, 399, 405, 417, 424, 432, 472, 478, 524, 526, 539, 540, 545, 552, 576, 616, 637, 637], "ζ = 1/2": [41, 55, 73, 78, 78, 79, 86, 86, 87, 88, 92, 96, 99, 99, 112, 118, 118, 119, 138, 141, 141, 141, 142, 149, 157, 158, 159, 160, 166, 170, 174, 175, 182, 230, 244, 245, 248, 255, 263, 265, 308, 324, 332, 348, 360, 367, 370, 378, 387, 400, 414, 418, 421, 434, 469, 476, 526, 528, 537, 540, 545, 553, 582, 610, 638, 638]}, "(0, 0, ζ)": {"ζ = 0": [0, 0, 0, 73, 73, 83, 83, 83, 85, 88, 102, 102, 110, 113, 113, 117, 124, 124, 136, 136, 137, 140, 140, 150, 150, 154, 164, 165, 165, 170, 170, 177, 231, 235, 235, 235, 257, 257, 262, 308, 308, 325, 355, 355, 368, 368, 377, 382, 382, 385, 385, 398, 409, 438, 483, 483, 523, 523, 533, 533, 555, 555, 565, 626, 631, 633], "ζ = 3/4*": [43, 43, 70, 70, 75, 76, 76, 79, 94, 94, 96, 108, 110, 110, 112, 117, 117, 118, 122, 122, 139, 139, 140, 157, 158, 158, 158, 167, 167, 168, 177, 177, 194, 217, 217, 240, 267, 273, 273, 291, 308, 308, 338, 338, 366, 366, 377, 377, 386, 397, 411, 411, 416, 435, 476, 476, 522, 522, 533, 533, 550, 579, 579, 601, 637, 638], "ζ = 3/2": [65, 65, 65, 65, 76, 76, 92, 92, 92, 92, 104, 104, 104, 104, 118, 118, 129, 129, 129, 129, 132, 132, 147, 147, 156, 156, 156, 156, 160, 160, 197, 197, 197, 197, 210, 210, 261, 261, 297, 297, 297, 297, 343, 343, 343, 343, 391, 391, 401, 401, 401, 401, 432, 432, 491, 491, 491, 491, 557, 557, 572, 572, 572, 572, 640, 640]}}, "density_of_states": {"bin_width_cm-1": 40, "percent_of_modes": [1, 7, 17, 14, 10, 4, 6, 4, 4, 8, 6, 1, 4, 6, 2, 4, 0]}, "mean_frequency_cm-1": 267, "mean_frequency_by_element_cm-1": {"Li": 229, "Ba": 109, "Sb": 234, "O": 357}, "debye_temperature_of_the_mean_frequency_K": 512, "widest_gap_cm-1": 26, "branch_groups": [{"branches": 54, "range_cm-1": [0, 443], "kinetic_energy_percent": {"O": 46, "Ba": 33, "Li": 11, "Sb": 10}}, {"branches": 12, "range_cm-1": [469, 641], "kinetic_energy_percent": {"O": 94}}], "zero_point_energy_meV_per_atom": 49.6, "vibrational_free_energy_meV_per_atom": {"50 K": 49, "100 K": 46, "200 K": 32, "298 K": 9, "600 K": -102, "1000 K": -306}, "vibrational_entropy_J_per_K_mol_atoms": {"50 K": 2.7, "100 K": 8.5, "200 K": 18.8, "298 K": 26.6, "600 K": 42.5, "1000 K": 54.9}, "isochoric_heat_capacity_J_per_K_mol_atoms": {"50 K": 5.5, "100 K": 11.5, "200 K": 18.1, "298 K": 21.1, "600 K": 23.8, "1000 K": 24.5}, "isochoric_specific_heat_at_298_K_J_per_g_K": 0.364, "mean_on_site_force_constant_N_per_m": {"Li": 26, "Ba": 115, "Sb": 557, "O": 146}, "rms_displacement_along_one_axis_at_298_K_Å": {"Li": 0.21, "Ba": 0.086, "Sb": 0.067, "O": 0.109}, "rms_displacement_along_one_axis_at_0_K_Å": {"Li": 0.117, "Ba": 0.036, "Sb": 0.03, "O": 0.064}, "rms_displacement_by_axis_at_298_K_Å": {"Li": {"c": 0.17, "perpendicular to c": 0.228}, "Ba": {"c": 0.088, "perpendicular to c": 0.085}, "Sb": {"c": 0.068, "perpendicular to c": 0.066}, "O": {"c": 0.116, "perpendicular to c": 0.106}}}, "structure": {"cell": {"a": 10.302, "c": 11.564}, "sites": [["Li", "6a", 0, 0, 0.25], ["Ba", "18e", 0.3504, 0, 0.25], ["Sb", "6b", 0, 0, 0], ["O", "36f", 0.0174, 0.165, 0.3964]], "relaxed_in": "r²SCAN", "starting_structure": "a calculated one from the Open Quantum Materials Database"}, "ground_state": {"method": "r²SCAN", "program": "dft", "energy_above_hull_meV_per_atom": 0, "magnetic_order": "none"}, "notes_on_the_results": {"notes": ["The zone's boundary is listed only where a wave doubles the cell. The softest mode there has 67% of its kinetic energy on Ba and 31% on O. O moves furthest."]}, "run_times": {"this_property": ["r²SCAN single point, 15 runs (22 atoms, 32 k-points): 14 to 43 s each on 4 vCPUs (Intel Xeon), summing to 7.9 min.", "r²SCAN single point, 42 runs (44 atoms, 16 k-points): 13 to 40 s each on 16 vCPUs (Intel Xeon), summing to 15 min.", "r²SCAN DFPT permittivity and Born charges with their ground state (22 atoms, 32 k-points, further k-points of its own for the field's response): 23 s on 16 vCPUs (Intel Xeon).", "phonopy, phonon spectrum and thermal properties from given force constants (22 atoms): 4 s on 4 vCPUs (AMD EPYC).", "phonopy, phonon density of states from given force constants (22 atoms): 3 s on 4 vCPUs (AMD EPYC).", "phonopy, phonon dispersion from given force constants (22 atoms): 2 s on 4 vCPUs (AMD EPYC).", "Together these used 4.5 vCPU-hours."]}}